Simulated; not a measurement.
{"formula": "Rb4Tl2S5", "space_group": "P-1", "property": "electric field gradients and quadrupole couplings", "method": {"name": "r²SCAN+rVV10", "program": "dft", "known_error": "In our tests on 74 crystals, 83 quadrupole couplings of various elements lay typically 10% from the measured ones, and within 25% four times in five, though small ones can be far off."}, "notes": ["The gradients are for atoms at rest. Vzz is the tensor's principal value of largest size. A coupling is the size of eQVzz/h, for the isotope's tabulated quadrupole moment Q (Stone, IAEA, INDC(NDS)-0833, 2021). A site's number counts its element's sites in the structure's order.", "Spin–orbit coupling is left out, which can move the gradients at and beside Tl. In our tests it moved some heavy elements' by next to nothing, and Bi's in Bi₂Se₃ by over half.", "We haven't compared a gradient at Tl1 and Tl2 with measurement, so the known error doesn't cover it.", "The remaining notes are on the crystal's structure and ground state.", "The gap in r²SCAN+rVV10 is typically 20 to 30% too narrow, by our tests."], "caution": "Some of these results are doubtful; see the notes after them.", "values": {"sites": {"Rb1": {"Vzz_1e21_V_per_m2": 3.55, "asymmetry": 0.88, "Vzz_axis": "at 55° to its shortest bond (to S)", "isotope": "87Rb", "quadrupole_coupling_size_MHz": 11.5, "highest_NQR_line_MHz": 6.43}, "Rb2": {"Vzz_1e21_V_per_m2": -2.43, "asymmetry": 0.47, "Vzz_axis": "at 21° to its shortest bond (to S)", "isotope": "87Rb", "quadrupole_coupling_size_MHz": 7.83, "highest_NQR_line_MHz": 4.06}, "Rb3": {"Vzz_1e21_V_per_m2": 5.06, "asymmetry": 0.75, "Vzz_axis": "at 85° to its shortest bond (to S)", "isotope": "87Rb", "quadrupole_coupling_size_MHz": 16.3, "highest_NQR_line_MHz": 8.9}, "Rb4": {"Vzz_1e21_V_per_m2": -2.7, "asymmetry": 0.55, "Vzz_axis": "at 19° to its shortest bond (to S)", "isotope": "87Rb", "quadrupole_coupling_size_MHz": 8.71, "highest_NQR_line_MHz": 4.57}, "Tl1": {"Vzz_1e21_V_per_m2": -25.5, "asymmetry": 0.78}, "Tl2": {"Vzz_1e21_V_per_m2": -22.9, "asymmetry": 0.51}, "S1": {"Vzz_1e21_V_per_m2": 17.7, "asymmetry": 0.12, "isotope": "33S", "quadrupole_coupling_size_MHz": 29.8, "highest_NQR_line_MHz": 14.9}, "S2": {"Vzz_1e21_V_per_m2": 16.7, "asymmetry": 0.13, "isotope": "33S", "quadrupole_coupling_size_MHz": 28.1, "highest_NQR_line_MHz": 14.1}, "S3": {"Vzz_1e21_V_per_m2": -10.7, "asymmetry": 0.84, "isotope": "33S", "quadrupole_coupling_size_MHz": 18.0, "highest_NQR_line_MHz": 10.0}, "S4": {"Vzz_1e21_V_per_m2": -11.7, "asymmetry": 0.65, "isotope": "33S", "quadrupole_coupling_size_MHz": 19.6, "highest_NQR_line_MHz": 10.4}, "S5": {"Vzz_1e21_V_per_m2": -11.9, "asymmetry": 0.46, "isotope": "33S", "quadrupole_coupling_size_MHz": 20.0, "highest_NQR_line_MHz": 10.3}}}, "structure": {"cell": {"a": 7.534, "b": 9.355, "c": 10.999, "alpha": 73.41, "beta": 70.25, "gamma": 86.76}, "sites": [["Rb", "2i", 0.0102, 0.2906, 0.4077], ["Rb", "2i", 0.0445, 0.6793, 0.0473], ["Rb", "2i", 0.2633, 0.9748, 0.1665], ["Rb", "2i", 0.3854, 0.3133, 0.5879], ["Tl", "2i", 0.3775, 0.9036, 0.678], ["Tl", "2i", 0.4682, 0.5176, 0.1595], ["S", "2i", 0.2257, 0.021, 0.8576], ["S", "2i", 0.2291, 0.6175, 0.3248], ["S", "2i", 0.2764, 0.0206, 0.4639], ["S", "2i", 0.2956, 0.6215, 0.7326], ["S", "2i", 0.3154, 0.34, 0.0756]], "relaxed_in": "r²SCAN+rVV10", "starting_structure": "a guess, made by putting other elements into another crystal's structure, and relaxing or resizing it with learned potentials"}, "ground_state": {"method": "r²SCAN+rVV10", "program": "dft", "energy_above_hull_meV_per_atom": 0, "magnetic_order": "none"}, "notes_on_the_results": {"notes": ["Where the asymmetry is near 1, Vzz's sign and axis say little."]}, "run_times": {"this_property": ["r²SCAN+rVV10 single point with electric field gradients (22 atoms, 60 k-points): 30 s on 16 vCPUs (Intel Xeon)."]}}